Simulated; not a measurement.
{"formula": "KAg2NbBr8", "space_group": "P-1", "property": "band gap", "method": {"name": "HSE06, without phonons or spin–orbit coupling, but for the values that name the coupling", "program": "dft", "known_error": "In our tests on nine compounds of Cu with an early transition metal, HSE06 was usually too wide, by 0.3 eV on average, and in two such oxides of Ag it was within 0.25."}, "notes": ["Coordinates of k are in the reciprocal axes of the conventional cell."], "values": {"band_gap_eV": 0.94, "gap_type": "direct", "valence_top_at": "zone-boundary point k = (0.5, 0, 0.5)", "conduction_bottom_at": "zone-boundary point k = (0.5, 0, 0.5)", "least_direct_gap_eV": 0.94, "band_gap_with_spin_orbit_eV": 0.93}, "structure": {"cell": {"a": 6.551, "b": 6.899, "c": 8.979, "alpha": 67.17, "beta": 80.88, "gamma": 77.86}, "sites": [["K", "1a", 0, 0, 0], ["Ag", "2i", 0.47, 0.4954, 0.8156], ["Nb", "1g", 0, 0.5, 0.5], ["Br", "2i", 0.0488, 0.5052, 0.7778], ["Br", "2i", 0.1303, 0.8498, 0.3667], ["Br", "2i", 0.3678, 0.2986, 0.4871], ["Br", "2i", 0.4736, 0.8233, 0.9068]], "relaxed_in": "r²SCAN+rVV10", "starting_structure": "a calculated one from the Alexandria database"}, "ground_state": {"method": "r²SCAN+rVV10", "program": "dft", "energy_above_hull_meV_per_atom": 61, "band_gap_eV": 0.4, "magnetic_order": "none"}, "notes_on_the_results": {"notes": ["The gap with spin–orbit coupling is HSE06's, less the 0.01 eV that the coupling takes from the gap in r²SCAN on this structure."]}, "run_times": {"this_property": ["HSE06 single point with band energies (12 atoms, 48 k-points, bands at 5 k-points): 61 s on 32 vCPUs (Intel Xeon).", "HSE06 single point (12 atoms, 48 k-points): 31 s on 32 vCPUs (Intel Xeon).", "r²SCAN single point (12 atoms, 32 k-points): 13 s on 4 vCPUs (Intel Xeon).", "r²SCAN single point (12 atoms, 120 k-points): 7 s on 16 vCPUs (AMD EPYC).", "r²SCAN single point with band energies, 2 runs (12 atoms, 72 k-points): 16 s (bands at 7 k-points) and 31 s (bands at 204 k-points) on 16 vCPUs (Intel Xeon).", "r²SCAN+SOC single point with band energies (12 atoms, 48 k-points, with a search for the band edges over many further k-points): 26 s on 16 vCPUs (Intel Xeon).", "Together these used 71 vCPU-minutes.", "Of these, the runs added for a study of the band edges with spin–orbit coupling (methods run: r²SCAN, r²SCAN+SOC) used 22 vCPU-minutes.", "A calculation may also rest on runs that weren't added for it."]}}